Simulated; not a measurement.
{"material": "amorphous Ga₀.₈La₀.₂O₁.₀₉N₀.₂₇ on GaN", "family": "amorphous insulators on GaN and silicon carbide", "design": {"channel": "GaN", "host": "Ga", "guest": "La", "share": 0.2, "nitrogen": 0.2}, "what": "one periodic stack of amorphous Ga₀.₈La₀.₂O₁.₀₉N₀.₂₇ and GaN(0001), with two interfaces", "formula": "Ga164La11H18N137O66", "method": "Quenched from the melt with the learned potential PET-MAD, and partly relaxed in r²SCAN with the channel's inner planes held. The barriers use this stack's line-up, HSE06 edges for the channel, and dielectric-dependent PBE0 edges for the vibrating glass. The channel is two mirrored halves, whose backs are capped with hydrogen and face each other across a gap.", "check_against_measurements": {"summary": "Barriers for holes were compared with 18 photoemission values from three groups, mostly of simple oxides on GaN. A change of insulator within one group's values was 0.63 eV off, against 1.03 eV for predicting no change, but among the metal oxides alone it was hardly better than predicting no change. Barriers for electrons failed the same check (1.6 eV off, no better than no change), and oxynitrides, the interface's own dipole and the other properties are unchecked.", "properties": {"barrier for holes": {"bar": "missed, with an error in a change of 0.63 eV, where 0.5 was allowed and predicting no change gives 1.03", "least_change_taken_as_resolved": "0.65 eV"}}, "failed": {"barrier for electrons": "an error in a change of 1.63 eV, against a bar of 0.50 and 1.60 for predicting no change"}}, "known_limit": "Against 12 measured cases on GaN and SiC, ten of this method's conduction edges were within about 0.8 eV, as often high as low. MgO's was about 3 eV too low, and that of an oxide of Al and Ti 1.5 eV too high. So a change in the barrier for electrons between insulators was no better than predicting none.", "caveats": ["By our own rule, a cell is partly crystallised if its cations' strongest Bragg peak is over half a perfect crystal's. Glassy ones have 0.15 to 0.4 of it, and some lie between.", "The hybrid's gaps of these glasses can miss those of real films by about 2 eV either way. Silica's is 9.9 eV against a measured 8.9 (Afanas'ev and Stesmans, 2000), and MgO's barriers on GaN are 2.3 eV for holes and 0.1 for electrons, against a measured 1.2 and 2.8 (Supardan and colleagues, 2019)."], "against_photoemission": "This very pair wasn't compared. In the check's Ga₂O₃ on GaN, the insulator's conduction edge over the channel's valence edge is 0.38 eV below one group's measured value, and the barrier for holes is within 0.1 eV of one group's measured value. Nitrogen moves the valence edge, and this design may miss by another amount.", "quench_ps": 14.1, "partly_crystallised": false, "strongest_bragg_peak_of_the_cations": 0.306, "barriers_ev": {"electrons": 1.281, "holes": -0.452}, "r2scan_gap_at_one_k_point_ev": 0.462, "largest_force_left_ev_angstrom": 1.097, "structure_from_learned_potential": {"lattice_angstrom": [[9.567, 5.524, 0.0], [-9.567, 5.524, 0.0], [0.0, 0.0, 49.029]], "sites_fractional": [["Ga", 0.9983, 0.499, 0.5705], ["Ga", 0.1679, 0.8324, 0.5649], ["Ga", 0.9997, 0.0017, 0.5708], ["Ga", 0.1726, 0.3374, 0.5712], ["Ga", 0.3406, 0.671, 0.5751], ["Ga", 0.3284, 0.1589, 0.5746], ["Ga", 0.5007, 0.4976, 0.5718], ["Ga", 0.6663, 0.8322, 0.5721], ["Ga", 0.5043, 0.0031, 0.5709], ["Ga", 0.6661, 0.3294, 0.5731], ["Ga", 0.8329, 0.6632, 0.5734], ["Ga", 0.8342, 0.1681, 0.5733], ["N", 0.1709, 0.6662, 0.5598], ["N", 0.334, 0.0001, 0.5589], ["N", 0.1689, 0.1659, 0.5588], ["N", 0.3391, 0.5065, 0.5594], ["N", 0.501, 0.8338, 0.5589], ["N", 0.4965, 0.327, 0.5604], ["N", 0.6685, 0.6655, 0.5596], ["N", 0.8323, 0.0004, 0.5591], ["N", 0.6709, 0.1692, 0.5587], ["N", 0.8304, 0.4983, 0.5593], ["N", 0.9991, 0.8316, 0.5597], ["N", 0.0012, 0.3329, 0.5587], ["Ga", 0.168, 0.6647, 0.5187], ["Ga", 0.3355, 0.0026, 0.5184], ["Ga", 0.1678, 0.1671, 0.5192], ["Ga", 0.3344, 0.5014, 0.5194], ["Ga", 0.4999, 0.8327, 0.5194], ["Ga", 0.4995, 0.3323, 0.5199], ["Ga", 0.6667, 0.6666, 0.5195], ["Ga", 0.8324, 0.0005, 0.5193], ["Ga", 0.6683, 0.1678, 0.5191], ["Ga", 0.832, 0.4994, 0.5193], ["Ga", 0.9977, 0.8328, 0.5185], ["Ga", 0.9996, 0.332, 0.5191], ["N", 0.0, 0.5, 0.5062], ["N", 0.1667, 0.8333, 0.5062], ["N", 0.0, 0.0, 0.5062], ["N", 0.1667, 0.3333, 0.5062], ["N", 0.3333, 0.6667, 0.5062], ["N", 0.3333, 0.1667, 0.5062], ["N", 0.5, 0.5, 0.5062], ["N", 0.6667, 0.8333, 0.5062], ["N", 0.5, 0.0, 0.5062], ["N", 0.6667, 0.3333, 0.5062], ["N", 0.8333, 0.6667, 0.5062], ["N", 0.8333, 0.1667, 0.5062], ["Ga", 0.0, 0.5, 0.4663], ["Ga", 0.1667, 0.8333, 0.4663], ["Ga", 0.0, 0.0, 0.4663], ["Ga", 0.1667, 0.3333, 0.4663], ["Ga", 0.3333, 0.6667, 0.4663], ["Ga", 0.3333, 0.1667, 0.4663], ["Ga", 0.5, 0.5, 0.4663], ["Ga", 0.6667, 0.8333, 0.4663], ["Ga", 0.5, 0.0, 0.4663], ["Ga", 0.6667, 0.3333, 0.4663], ["Ga", 0.8333, 0.6667, 0.4663], ["Ga", 0.8333, 0.1667, 0.4663], ["N", 0.1667, 0.6667, 0.4533], ["N", 0.3333, 1.0, 0.4533], ["N", 0.1667, 0.1667, 0.4533], ["N", 0.3333, 0.5, 0.4533], ["N", 0.5, 0.8333, 0.4533], ["N", 0.5, 0.3333, 0.4533], ["N", 0.6667, 0.6667, 0.4533], ["N", 0.8333, 1.0, 0.4533], ["N", 0.6667, 0.1667, 0.4533], ["N", 0.8333, 0.5, 0.4533], ["N", 0.0, 0.8333, 0.4533], ["N", 1.0, 0.3333, 0.4533], ["Ga", 0.1667, 0.6667, 0.4133], ["Ga", 0.3333, 1.0, 0.4133], ["Ga", 0.1667, 0.1667, 0.4133], ["Ga", 0.3333, 0.5, 0.4133], ["Ga", 0.5, 0.8333, 0.4133], ["Ga", 0.5, 0.3333, 0.4133], ["Ga", 0.6667, 0.6667, 0.4133], ["Ga", 0.8333, 1.0, 0.4133], ["Ga", 0.6667, 0.1667, 0.4133], ["Ga", 0.8333, 0.5, 0.4133], ["Ga", 0.0, 0.8333, 0.4133], ["Ga", 1.0, 0.3333, 0.4133], ["N", 0.0, 0.5, 0.4003], ["N", 0.1667, 0.8333, 0.4003], ["N", 0.0, 0.0, 0.4003], ["N", 0.1667, 0.3333, 0.4003], ["N", 0.3333, 0.6667, 0.4003], ["N", 0.3333, 0.1667, 0.4003], ["N", 0.5, 0.5, 0.4003], ["N", 0.6667, 0.8333, 0.4003], ["N", 0.5, 0.0, 0.4003], ["N", 0.6667, 0.3333, 0.4003], ["N", 0.8333, 0.6667, 0.4003], ["N", 0.8333, 0.1667, 0.4003], ["Ga", 0.0, 0.5, 0.3604], ["Ga", 0.1667, 0.8333, 0.3604], ["Ga", 0.0, 0.0, 0.3604], ["Ga", 0.1667, 0.3333, 0.3604], ["Ga", 0.3333, 0.6667, 0.3604], ["Ga", 0.3333, 0.1667, 0.3604], ["Ga", 0.5, 0.5, 0.3604], ["Ga", 0.6667, 0.8333, 0.3604], ["Ga", 0.5, 0.0, 0.3604], ["Ga", 0.6667, 0.3333, 0.3604], ["Ga", 0.8333, 0.6667, 0.3604], ["Ga", 0.8333, 0.1667, 0.3604], ["N", 0.1667, 0.6667, 0.3473], ["N", 0.3333, 1.0, 0.3473], ["N", 0.1667, 0.1667, 0.3473], ["N", 0.3333, 0.5, 0.3473], ["N", 0.5, 0.8333, 0.3473], ["N", 0.5, 0.3333, 0.3473], ["N", 0.6667, 0.6667, 0.3473], ["N", 0.8333, 1.0, 0.3473], ["N", 0.6667, 0.1667, 0.3473], ["N", 0.8333, 0.5, 0.3473], ["N", 0.0, 0.8333, 0.3473], ["N", 1.0, 0.3333, 0.3473], ["H", 0.3333, 1.0, 0.3265], ["H", 0.1667, 0.1667, 0.3265], ["H", 0.3333, 0.5, 0.3265], ["H", 0.5, 0.8333, 0.3265], ["H", 0.6667, 0.6667, 0.3265], ["H", 0.6667, 0.1667, 0.3265], ["H", 0.8333, 0.5, 0.3265], ["H", 0.0, 0.8333, 0.3265], ["H", 1.0, 0.3333, 0.3265], ["Ga", 0.0019, 0.4997, 0.0021], ["Ga", 0.1679, 0.8325, 0.0016], ["Ga", 0.9995, 0.9985, 0.9996], ["Ga", 0.1666, 0.3262, 0.0011], ["Ga", 0.3266, 0.664, 0.998], ["Ga", 0.3288, 0.1602, 0.9998], ["Ga", 0.5003, 0.5017, 0.0064], ["Ga", 0.6649, 0.833, 0.9988], ["Ga", 0.4991, 0.9948, 0.0003], ["Ga", 0.6685, 0.3324, 0.0069], ["Ga", 0.8389, 0.6722, 0.9973], ["Ga", 0.836, 0.1663, 0.0001], ["N", 0.1659, 0.6655, 0.0143], ["N", 0.3359, 0.9999, 0.0135], ["N", 0.1666, 0.1624, 0.014], ["N", 0.3315, 0.4982, 0.0126], ["N", 0.4969, 0.8272, 0.0132], ["N", 0.4988, 0.3315, 0.0123], ["N", 0.6695, 0.667, 0.0121], ["N", 0.8319, 0.9978, 0.0125], ["N", 0.6672, 0.1648, 0.013], ["N", 0.8333, 0.5022, 0.0125], ["N", 0.0007, 0.8337, 0.0134], ["N", 0.0017, 0.332, 0.0138], ["Ga", 0.1677, 0.6673, 0.0535], ["Ga", 0.3336, 0.9995, 0.0531], ["Ga", 0.1659, 0.1654, 0.0533], ["Ga", 0.3311, 0.5005, 0.0534], ["Ga", 0.4994, 0.8318, 0.0526], ["Ga", 0.4981, 0.3316, 0.0543], ["Ga", 0.6695, 0.6694, 0.0531], ["Ga", 0.8335, 0.9995, 0.0526], ["Ga", 0.6668, 0.1641, 0.0538], ["Ga", 0.8355, 0.503, 0.0535], ["Ga", 0.0005, 0.834, 0.0529], ["Ga", 0.0001, 0.3328, 0.0533], ["N", 0.0, 0.5, 0.066], ["N", 0.1667, 0.8333, 0.066], ["N", 0.0, 0.0, 0.066], ["N", 0.1667, 0.3333, 0.066], ["N", 0.3333, 0.6667, 0.066], ["N", 0.3333, 0.1667, 0.066], ["N", 0.5, 0.5, 0.066], ["N", 0.6667, 0.8333, 0.066], ["N", 0.5, 0.0, 0.066], ["N", 0.6667, 0.3333, 0.066], ["N", 0.8333, 0.6667, 0.066], ["N", 0.8333, 0.1667, 0.066], ["Ga", 0.0, 0.5, 0.1059], ["Ga", 0.1667, 0.8333, 0.1059], ["Ga", 0.0, 0.0, 0.1059], ["Ga", 0.1667, 0.3333, 0.1059], ["Ga", 0.3333, 0.6667, 0.1059], ["Ga", 0.3333, 0.1667, 0.1059], ["Ga", 0.5, 0.5, 0.1059], ["Ga", 0.6667, 0.8333, 0.1059], ["Ga", 0.5, 0.0, 0.1059], ["Ga", 0.6667, 0.3333, 0.1059], ["Ga", 0.8333, 0.6667, 0.1059], ["Ga", 0.8333, 0.1667, 0.1059], ["N", 0.1667, 0.6667, 0.119], ["N", 0.3333, 1.0, 0.119], ["N", 0.1667, 0.1667, 0.119], ["N", 0.3333, 0.5, 0.119], ["N", 0.5, 0.8333, 0.119], ["N", 0.5, 0.3333, 0.119], ["N", 0.6667, 0.6667, 0.119], ["N", 0.8333, 1.0, 0.119], ["N", 0.6667, 0.1667, 0.119], ["N", 0.8333, 0.5, 0.119], ["N", 0.0, 0.8333, 0.119], ["N", 1.0, 0.3333, 0.119], ["Ga", 0.1667, 0.6667, 0.1589], ["Ga", 0.3333, 1.0, 0.1589], ["Ga", 0.1667, 0.1667, 0.1589], ["Ga", 0.3333, 0.5, 0.1589], ["Ga", 0.5, 0.8333, 0.1589], ["Ga", 0.5, 0.3333, 0.1589], ["Ga", 0.6667, 0.6667, 0.1589], ["Ga", 0.8333, 1.0, 0.1589], ["Ga", 0.6667, 0.1667, 0.1589], ["Ga", 0.8333, 0.5, 0.1589], ["Ga", 0.0, 0.8333, 0.1589], ["Ga", 1.0, 0.3333, 0.1589], ["N", 0.0, 0.5, 0.172], ["N", 0.1667, 0.8333, 0.172], ["N", 0.0, 0.0, 0.172], ["N", 0.1667, 0.3333, 0.172], ["N", 0.3333, 0.6667, 0.172], ["N", 0.3333, 0.1667, 0.172], ["N", 0.5, 0.5, 0.172], ["N", 0.6667, 0.8333, 0.172], ["N", 0.5, 0.0, 0.172], ["N", 0.6667, 0.3333, 0.172], ["N", 0.8333, 0.6667, 0.172], ["N", 0.8333, 0.1667, 0.172], ["Ga", 0.0, 0.5, 0.2119], ["Ga", 0.1667, 0.8333, 0.2119], ["Ga", 0.0, 0.0, 0.2119], ["Ga", 0.1667, 0.3333, 0.2119], ["Ga", 0.3333, 0.6667, 0.2119], ["Ga", 0.3333, 0.1667, 0.2119], ["Ga", 0.5, 0.5, 0.2119], ["Ga", 0.6667, 0.8333, 0.2119], ["Ga", 0.5, 0.0, 0.2119], ["Ga", 0.6667, 0.3333, 0.2119], ["Ga", 0.8333, 0.6667, 0.2119], ["Ga", 0.8333, 0.1667, 0.2119], ["N", 0.1667, 0.6667, 0.2249], ["N", 0.3333, 1.0, 0.2249], ["N", 0.1667, 0.1667, 0.2249], ["N", 0.3333, 0.5, 0.2249], ["N", 0.5, 0.8333, 0.2249], ["N", 0.5, 0.3333, 0.2249], ["N", 0.6667, 0.6667, 0.2249], ["N", 0.8333, 1.0, 0.2249], ["N", 0.6667, 0.1667, 0.2249], ["N", 0.8333, 0.5, 0.2249], ["N", 0.0, 0.8333, 0.2249], ["N", 1.0, 0.3333, 0.2249], ["H", 0.3333, 1.0, 0.2457], ["H", 0.1667, 0.1667, 0.2457], ["H", 0.3333, 0.5, 0.2457], ["H", 0.5, 0.8333, 0.2457], ["H", 0.6667, 0.6667, 0.2457], ["H", 0.6667, 0.1667, 0.2457], ["H", 0.8333, 0.5, 0.2457], ["H", 0.0, 0.8333, 0.2457], ["H", 1.0, 0.3333, 0.2457], ["O", 0.0586, 0.6977, 0.9191], ["N", 0.4478, 0.2725, 0.6626], ["O", 0.786, 0.246, 0.8349], ["O", 0.9524, 0.0116, 0.7096], ["Ga", 0.0202, 0.3407, 0.9502], ["O", 0.8029, 0.968, 0.8224], ["Ga", 0.9955, 0.958, 0.6758], ["Ga", 0.3965, 0.9314, 0.7916], ["N", 0.1146, 0.0157, 0.8557], ["Ga", 0.3056, 0.0871, 0.6544], ["Ga", 0.8504, 0.1529, 0.8134], ["La", 0.9675, 0.2594, 0.7474], ["Ga", 0.6811, 0.6264, 0.8675], ["O", 0.3681, 0.6964, 0.6131], ["N", 0.2171, 0.3662, 0.8596], ["N", 0.8444, 0.1758, 0.6138], ["N", 0.4506, 0.0743, 0.7666], ["N", 0.0133, 0.7956, 0.7372], ["O", 0.6514, 0.8361, 0.9615], ["O", 0.0885, 0.4365, 0.6538], ["O", 0.0136, 0.4946, 0.9646], ["O", 0.5075, 0.9879, 0.9633], ["O", 0.6551, 0.7065, 0.8077], ["O", 0.9149, 0.747, 0.6751], ["Ga", 0.4821, 0.8109, 0.949], ["O", 0.5576, 0.6887, 0.8564], ["O", 0.7011, 0.5206, 0.8419], ["Ga", 0.1708, 0.1508, 0.9444], ["O", 0.8359, 0.9383, 0.6586], ["La", 0.6556, 0.8966, 0.6906], ["Ga", 0.1413, 0.4283, 0.8291], ["Ga", 0.9811, 0.8262, 0.8415], ["O", 0.7566, 0.1874, 0.9017], ["Ga", 0.7363, 0.6365, 0.69], ["O", 0.0996, 0.1635, 0.659], ["O", 0.2593, 0.7488, 0.7862], ["O", 0.52, 0.4951, 0.6106], ["O", 0.7253, 0.4695, 0.7014], ["O", 0.381, 0.0215, 0.8246], ["O", 0.4198, 0.224, 0.8576], ["O", 0.5062, 0.1749, 0.7123], ["La", 0.9313, 0.5689, 0.6479], ["Ga", 0.9855, 0.6608, 0.8835], ["Ga", 0.6096, 0.8304, 0.8285], ["La", 0.3754, 0.0239, 0.9299], ["O", 0.9937, 0.4956, 0.6077], ["Ga", 0.1444, 0.1813, 0.8388], ["O", 0.6097, 0.0044, 0.6528], ["O", 0.948, 0.2865, 0.7017], ["O", 0.297, 0.8418, 0.7166], ["O", 0.0467, 0.6015, 0.694], ["Ga", 0.3883, 0.5415, 0.8704], ["La", 0.0064, 0.6357, 0.7712], ["Ga", 0.3012, 0.6122, 0.7761], ["O", 0.8595, 0.4, 0.7399], ["O", 0.5338, 0.3507, 0.7982], ["O", 0.5143, 0.4984, 0.8893], ["N", 0.0474, 0.2404, 0.8136], ["Ga", 0.1127, 0.8083, 0.7052], ["Ga", 0.8822, 0.4223, 0.702], ["N", 0.1762, 0.9689, 0.6793], ["N", 0.1809, 0.3486, 0.6094], ["O", 0.2595, 0.2567, 0.9118], ["O", 0.1179, 0.9689, 0.9197], ["Ga", 0.0195, 0.3513, 0.6202], ["Ga", 0.8229, 0.85, 0.7955], ["Ga", 0.0154, 0.8235, 0.9451], ["Ga", 0.011, 0.9604, 0.8889], ["Ga", 0.8817, 0.8521, 0.7323], ["O", 0.2544, 0.3999, 0.6927], ["O", 0.7793, 0.1482, 0.7787], ["O", 0.702, 0.5818, 0.7669], ["Ga", 0.8691, 0.4472, 0.8335], ["O", 0.6012, 0.9718, 0.7319], ["N", 0.6701, 0.8329, 0.6116], ["N", 0.3144, 0.6624, 0.9594], ["O", 0.8141, 0.9244, 0.7628], ["O", 0.5124, 0.0135, 0.6077], ["Ga", 0.4383, 0.8272, 0.8807], ["O", 0.1526, 0.2974, 0.9636], ["O", 0.5304, 0.8902, 0.9146], ["O", 0.8311, 0.6611, 0.6114], ["N", 0.696, 0.7281, 0.7173], ["O", 0.622, 0.605, 0.6591], ["N", 0.7664, 0.3282, 0.6638], ["Ga", 0.675, 0.5383, 0.8048], ["Ga", 0.1286, 0.2936, 0.8944], ["Ga", 0.4295, 0.3072, 0.8918], ["O", 0.2524, 0.1874, 0.8089], ["O", 0.3143, 0.6451, 0.8826], ["O", 0.2921, 0.4846, 0.8023], ["Ga", 0.6847, 0.6761, 0.6251], ["O", 0.8542, 0.6934, 0.9608], ["O", 0.8542, 0.1882, 0.9628], ["Ga", 0.6036, 0.2968, 0.6829], ["O", 0.054, 0.5218, 0.8221], ["La", 0.3627, 0.5252, 0.6475], ["N", 0.8752, 0.7653, 0.8772], ["O", 0.5432, 0.8828, 0.7962], ["Ga", 0.6973, 0.1846, 0.6348], ["O", 0.009, 0.9988, 0.9617], ["O", 0.9989, 0.015, 0.6088], ["O", 0.109, 0.772, 0.8549], ["O", 0.1756, 0.2507, 0.753], ["O", 0.8199, 0.4863, 0.7997], ["O", 0.6469, 0.3082, 0.6115], ["N", 0.3136, 0.1562, 0.6148], ["Ga", 0.2578, 0.9605, 0.855], ["La", 0.7771, 0.0253, 0.9268], ["Ga", 0.1515, 0.6526, 0.9453], ["N", 0.0593, 0.3895, 0.9143], ["Ga", 0.4193, 0.209, 0.8191], ["O", 0.5149, 0.2257, 0.9088], ["Ga", 0.5202, 0.8697, 0.6247], ["O", 0.3643, 0.9517, 0.883], ["O", 0.4759, 0.405, 0.7346], ["O", 0.1663, 0.823, 0.9638], ["Ga", 0.6624, 0.966, 0.7663], ["Ga", 0.0762, 0.2991, 0.6772], ["O", 0.4324, 0.7097, 0.6755], ["N", 0.8775, 0.4754, 0.8728], ["La", 0.627, 0.3247, 0.756], ["O", 0.1379, 0.5096, 0.7548], ["Ga", 0.4953, 0.3201, 0.6253], ["Ga", 0.1552, 0.1789, 0.6219], ["La", 0.2955, 0.2279, 0.7152], ["Ga", 0.8349, 0.0011, 0.6244], ["La", 0.2708, 0.6167, 0.7119], ["Ga", 0.2112, 0.2995, 0.7879], ["O", 0.3206, 0.1553, 0.9626], ["O", 0.9758, 0.1009, 0.8983], ["O", 0.4366, 0.6465, 0.7501], ["O", 0.5661, 0.9311, 0.8543], ["Ga", 0.5747, 0.595, 0.7437], ["La", 0.6035, 0.1604, 0.8667], ["Ga", 0.905, 0.3626, 0.8952], ["Ga", 0.4431, 0.0036, 0.7317], ["O", 0.9558, 0.8064, 0.8053]]}, "structure_after_r2scan": {"lattice_angstrom": [[9.567, 5.524, 0.0], [-9.567, 5.524, 0.0], [0.0, 0.0, 49.029]], "sites_fractional": [["Ga", 0.9984, 0.5021, 0.5705], ["Ga", 0.1699, 0.835, 0.5661], ["Ga", 0.9994, 0.0038, 0.5715], ["Ga", 0.1725, 0.3388, 0.5713], ["Ga", 0.3398, 0.6695, 0.5747], ["Ga", 0.3274, 0.1613, 0.5754], ["Ga", 0.5005, 0.4995, 0.5719], ["Ga", 0.6637, 0.8342, 0.5732], ["Ga", 0.4963, 0.9955, 0.5739], ["Ga", 0.6639, 0.328, 0.5734], ["Ga", 0.8318, 0.6646, 0.5737], ["Ga", 0.8352, 0.1726, 0.5735], ["N", 0.1707, 0.6681, 0.5594], ["N", 0.3341, 0.0034, 0.559], ["N", 0.1682, 0.167, 0.5589], ["N", 0.3386, 0.5055, 0.5587], ["N", 0.5001, 0.8337, 0.5588], ["N", 0.4964, 0.3286, 0.5604], ["N", 0.6683, 0.6683, 0.5596], ["N", 0.8319, 0.0025, 0.5595], ["N", 0.6647, 0.1637, 0.5599], ["N", 0.8283, 0.4981, 0.5594], ["N", 0.9996, 0.8333, 0.56], ["N", 0.0012, 0.336, 0.5585], ["Ga", 0.1683, 0.6655, 0.519], ["Ga", 0.3358, 0.003, 0.519], ["Ga", 0.1678, 0.1672, 0.5195], ["Ga", 0.3345, 0.5013, 0.5194], ["Ga", 0.5001, 0.8333, 0.5198], ["Ga", 0.4993, 0.3324, 0.5202], ["Ga", 0.6665, 0.6672, 0.5199], ["Ga", 0.8323, 0.0006, 0.5198], ["Ga", 0.6666, 0.1661, 0.5201], ["Ga", 0.8316, 0.4993, 0.5196], ["Ga", 0.9982, 0.8332, 0.5191], ["Ga", 0.9998, 0.3325, 0.5193], ["N", 0.0, 0.5, 0.5062], ["N", 0.1667, 0.8333, 0.5062], ["N", 0.0, 0.0, 0.5062], ["N", 0.1667, 0.3333, 0.5062], ["N", 0.3333, 0.6667, 0.5062], ["N", 0.3333, 0.1667, 0.5062], ["N", 0.5, 0.5, 0.5062], ["N", 0.6667, 0.8333, 0.5062], ["N", 0.5, 0.0, 0.5062], ["N", 0.6667, 0.3333, 0.5062], ["N", 0.8333, 0.6667, 0.5062], ["N", 0.8333, 0.1667, 0.5062], ["Ga", 0.0, 0.5, 0.4663], ["Ga", 0.1667, 0.8333, 0.4663], ["Ga", 0.0, 0.0, 0.4663], ["Ga", 0.1667, 0.3333, 0.4663], ["Ga", 0.3333, 0.6667, 0.4663], ["Ga", 0.3333, 0.1667, 0.4663], ["Ga", 0.5, 0.5, 0.4663], ["Ga", 0.6667, 0.8333, 0.4663], ["Ga", 0.5, 0.0, 0.4663], ["Ga", 0.6667, 0.3333, 0.4663], ["Ga", 0.8333, 0.6667, 0.4663], ["Ga", 0.8333, 0.1667, 0.4663], ["N", 0.1667, 0.6667, 0.4533], ["N", 0.3333, 1.0, 0.4533], ["N", 0.1667, 0.1667, 0.4533], ["N", 0.3333, 0.5, 0.4533], ["N", 0.5, 0.8333, 0.4533], ["N", 0.5, 0.3333, 0.4533], ["N", 0.6667, 0.6667, 0.4533], ["N", 0.8333, 1.0, 0.4533], ["N", 0.6667, 0.1667, 0.4533], ["N", 0.8333, 0.5, 0.4533], ["N", 0.0, 0.8333, 0.4533], ["N", 1.0, 0.3333, 0.4533], ["Ga", 0.1667, 0.6667, 0.4133], ["Ga", 0.3333, 1.0, 0.4133], ["Ga", 0.1667, 0.1667, 0.4133], ["Ga", 0.3333, 0.5, 0.4133], ["Ga", 0.5, 0.8333, 0.4133], ["Ga", 0.5, 0.3333, 0.4133], ["Ga", 0.6667, 0.6667, 0.4133], ["Ga", 0.8333, 1.0, 0.4133], ["Ga", 0.6667, 0.1667, 0.4133], ["Ga", 0.8333, 0.5, 0.4133], ["Ga", 0.0, 0.8333, 0.4133], ["Ga", 1.0, 0.3333, 0.4133], ["N", 0.0, 0.5, 0.4003], ["N", 0.1667, 0.8333, 0.4003], ["N", 0.0, 0.0, 0.4003], ["N", 0.1667, 0.3333, 0.4003], ["N", 0.3333, 0.6667, 0.4003], ["N", 0.3333, 0.1667, 0.4003], ["N", 0.5, 0.5, 0.4003], ["N", 0.6667, 0.8333, 0.4003], ["N", 0.5, 0.0, 0.4003], ["N", 0.6667, 0.3333, 0.4003], ["N", 0.8333, 0.6667, 0.4003], ["N", 0.8333, 0.1667, 0.4003], ["Ga", 0.0, 0.5, 0.3604], ["Ga", 0.1667, 0.8333, 0.3604], ["Ga", 0.0, 0.0, 0.3604], ["Ga", 0.1667, 0.3333, 0.3604], ["Ga", 0.3333, 0.6667, 0.3604], ["Ga", 0.3333, 0.1667, 0.3604], ["Ga", 0.5, 0.5, 0.3604], ["Ga", 0.6667, 0.8333, 0.3604], ["Ga", 0.5, 0.0, 0.3604], ["Ga", 0.6667, 0.3333, 0.3604], ["Ga", 0.8333, 0.6667, 0.3604], ["Ga", 0.8333, 0.1667, 0.3604], ["N", 0.1667, 0.6667, 0.3473], ["N", 0.3333, 1.0, 0.3473], ["N", 0.1667, 0.1667, 0.3473], ["N", 0.3333, 0.5, 0.3473], ["N", 0.5, 0.8333, 0.3473], ["N", 0.5, 0.3333, 0.3473], ["N", 0.6667, 0.6667, 0.3473], ["N", 0.8333, 1.0, 0.3473], ["N", 0.6667, 0.1667, 0.3473], ["N", 0.8333, 0.5, 0.3473], ["N", 0.0, 0.8333, 0.3473], ["N", 1.0, 0.3333, 0.3473], ["H", 0.3333, 1.0, 0.3265], ["H", 0.1667, 0.1667, 0.3265], ["H", 0.3333, 0.5, 0.3265], ["H", 0.5, 0.8333, 0.3265], ["H", 0.6667, 0.6667, 0.3265], ["H", 0.6667, 0.1667, 0.3265], ["H", 0.8333, 0.5, 0.3265], ["H", 0.0, 0.8333, 0.3265], ["H", 1.0, 0.3333, 0.3265], ["Ga", 0.0037, 0.5029, 0.0004], ["Ga", 0.1694, 0.8373, 0.0007], ["Ga", 0.9987, 0.0007, 0.9983], ["Ga", 0.1664, 0.3271, 0.0003], ["Ga", 0.3234, 0.6644, 0.9959], ["Ga", 0.3281, 0.161, 0.9993], ["Ga", 0.5001, 0.503, 0.0054], ["Ga", 0.6644, 0.8337, 0.9985], ["Ga", 0.4982, 0.9953, 0.0003], ["Ga", 0.6688, 0.3339, 0.0062], ["Ga", 0.8421, 0.6749, 0.9965], ["Ga", 0.8346, 0.1663, 1.0], ["N", 0.1663, 0.6684, 0.0135], ["N", 0.3379, 0.0035, 0.0139], ["N", 0.1662, 0.1638, 0.0138], ["N", 0.3312, 0.4998, 0.012], ["N", 0.4952, 0.8262, 0.0128], ["N", 0.4993, 0.3332, 0.0125], ["N", 0.6707, 0.6678, 0.0117], ["N", 0.8308, 0.9985, 0.0127], ["N", 0.6672, 0.1662, 0.0131], ["N", 0.8345, 0.5034, 0.0122], ["N", 0.001, 0.8368, 0.0132], ["N", 0.0012, 0.3332, 0.0134], ["Ga", 0.1677, 0.6676, 0.0527], ["Ga", 0.3337, 0.0, 0.053], ["Ga", 0.1657, 0.1654, 0.0529], ["Ga", 0.3309, 0.5007, 0.0528], ["Ga", 0.4987, 0.8312, 0.0521], ["Ga", 0.498, 0.3316, 0.0539], ["Ga", 0.6699, 0.6694, 0.0526], ["Ga", 0.8336, 0.9995, 0.0523], ["Ga", 0.6667, 0.1642, 0.0535], ["Ga", 0.8362, 0.5033, 0.053], ["Ga", 0.0007, 0.8346, 0.0524], ["Ga", 0.0001, 0.3332, 0.0528], ["N", 0.0, 0.5, 0.066], ["N", 0.1667, 0.8333, 0.066], ["N", 0.0, 0.0, 0.066], ["N", 0.1667, 0.3333, 0.066], ["N", 0.3333, 0.6667, 0.066], ["N", 0.3333, 0.1667, 0.066], ["N", 0.5, 0.5, 0.066], ["N", 0.6667, 0.8333, 0.066], ["N", 0.5, 0.0, 0.066], ["N", 0.6667, 0.3333, 0.066], ["N", 0.8333, 0.6667, 0.066], ["N", 0.8333, 0.1667, 0.066], ["Ga", 0.0, 0.5, 0.1059], ["Ga", 0.1667, 0.8333, 0.1059], ["Ga", 0.0, 0.0, 0.1059], ["Ga", 0.1667, 0.3333, 0.1059], ["Ga", 0.3333, 0.6667, 0.1059], ["Ga", 0.3333, 0.1667, 0.1059], ["Ga", 0.5, 0.5, 0.1059], ["Ga", 0.6667, 0.8333, 0.1059], ["Ga", 0.5, 0.0, 0.1059], ["Ga", 0.6667, 0.3333, 0.1059], ["Ga", 0.8333, 0.6667, 0.1059], ["Ga", 0.8333, 0.1667, 0.1059], ["N", 0.1667, 0.6667, 0.119], ["N", 0.3333, 1.0, 0.119], ["N", 0.1667, 0.1667, 0.119], ["N", 0.3333, 0.5, 0.119], ["N", 0.5, 0.8333, 0.119], ["N", 0.5, 0.3333, 0.119], ["N", 0.6667, 0.6667, 0.119], ["N", 0.8333, 1.0, 0.119], ["N", 0.6667, 0.1667, 0.119], ["N", 0.8333, 0.5, 0.119], ["N", 0.0, 0.8333, 0.119], ["N", 1.0, 0.3333, 0.119], ["Ga", 0.1667, 0.6667, 0.1589], ["Ga", 0.3333, 1.0, 0.1589], ["Ga", 0.1667, 0.1667, 0.1589], ["Ga", 0.3333, 0.5, 0.1589], ["Ga", 0.5, 0.8333, 0.1589], ["Ga", 0.5, 0.3333, 0.1589], ["Ga", 0.6667, 0.6667, 0.1589], ["Ga", 0.8333, 1.0, 0.1589], ["Ga", 0.6667, 0.1667, 0.1589], ["Ga", 0.8333, 0.5, 0.1589], ["Ga", 0.0, 0.8333, 0.1589], ["Ga", 1.0, 0.3333, 0.1589], ["N", 0.0, 0.5, 0.172], ["N", 0.1667, 0.8333, 0.172], ["N", 0.0, 0.0, 0.172], ["N", 0.1667, 0.3333, 0.172], ["N", 0.3333, 0.6667, 0.172], ["N", 0.3333, 0.1667, 0.172], ["N", 0.5, 0.5, 0.172], ["N", 0.6667, 0.8333, 0.172], ["N", 0.5, 0.0, 0.172], ["N", 0.6667, 0.3333, 0.172], ["N", 0.8333, 0.6667, 0.172], ["N", 0.8333, 0.1667, 0.172], ["Ga", 0.0, 0.5, 0.2119], ["Ga", 0.1667, 0.8333, 0.2119], ["Ga", 0.0, 0.0, 0.2119], ["Ga", 0.1667, 0.3333, 0.2119], ["Ga", 0.3333, 0.6667, 0.2119], ["Ga", 0.3333, 0.1667, 0.2119], ["Ga", 0.5, 0.5, 0.2119], ["Ga", 0.6667, 0.8333, 0.2119], ["Ga", 0.5, 0.0, 0.2119], ["Ga", 0.6667, 0.3333, 0.2119], ["Ga", 0.8333, 0.6667, 0.2119], ["Ga", 0.8333, 0.1667, 0.2119], ["N", 0.1667, 0.6667, 0.2249], ["N", 0.3333, 1.0, 0.2249], ["N", 0.1667, 0.1667, 0.2249], ["N", 0.3333, 0.5, 0.2249], ["N", 0.5, 0.8333, 0.2249], ["N", 0.5, 0.3333, 0.2249], ["N", 0.6667, 0.6667, 0.2249], ["N", 0.8333, 1.0, 0.2249], ["N", 0.6667, 0.1667, 0.2249], ["N", 0.8333, 0.5, 0.2249], ["N", 0.0, 0.8333, 0.2249], ["N", 1.0, 0.3333, 0.2249], ["H", 0.3333, 1.0, 0.2457], ["H", 0.1667, 0.1667, 0.2457], ["H", 0.3333, 0.5, 0.2457], ["H", 0.5, 0.8333, 0.2457], ["H", 0.6667, 0.6667, 0.2457], ["H", 0.6667, 0.1667, 0.2457], ["H", 0.8333, 0.5, 0.2457], ["H", 0.0, 0.8333, 0.2457], ["H", 1.0, 0.3333, 0.2457], ["O", 0.0753, 0.6977, 0.918], ["N", 0.4555, 0.2832, 0.6629], ["O", 0.7881, 0.2578, 0.8356], ["O", 0.9482, 0.0233, 0.7085], ["Ga", 0.0092, 0.3324, 0.9507], ["O", 0.8029, 0.9817, 0.8235], ["Ga", 0.0003, 0.9716, 0.6757], ["Ga", 0.4042, 0.9539, 0.792], ["N", 0.1146, 0.0225, 0.856], ["Ga", 0.3139, 0.0976, 0.6551], ["Ga", 0.8566, 0.1677, 0.8141], ["La", 0.9821, 0.298, 0.749], ["Ga", 0.6888, 0.6473, 0.8697], ["O", 0.3638, 0.6768, 0.6115], ["N", 0.2248, 0.3792, 0.8607], ["N", 0.8509, 0.1911, 0.6133], ["N", 0.4595, 0.0998, 0.7678], ["N", 0.019, 0.8146, 0.7375], ["O", 0.6514, 0.8333, 0.9613], ["O", 0.0951, 0.4507, 0.6538], ["O", 0.0187, 0.494, 0.9636], ["O", 0.51, 0.9886, 0.9636], ["O", 0.6515, 0.7228, 0.8066], ["O", 0.9095, 0.7605, 0.6725], ["Ga", 0.4848, 0.8152, 0.9483], ["O", 0.5571, 0.6974, 0.8572], ["O", 0.7627, 0.6013, 0.8408], ["Ga", 0.1679, 0.151, 0.9441], ["O", 0.846, 0.962, 0.658], ["La", 0.6851, 0.9441, 0.6907], ["Ga", 0.148, 0.439, 0.8297], ["Ga", 0.9655, 0.8228, 0.8425], ["O", 0.7802, 0.1914, 0.9009], ["Ga", 0.7358, 0.653, 0.6894], ["O", 0.1124, 0.186, 0.6607], ["O", 0.2649, 0.7718, 0.7866], ["O", 0.5242, 0.4993, 0.6101], ["O", 0.7326, 0.4918, 0.7024], ["O", 0.3848, 0.037, 0.8257], ["O", 0.4458, 0.25, 0.8585], ["O", 0.5193, 0.2016, 0.7132], ["La", 0.9547, 0.6004, 0.6482], ["Ga", 0.983, 0.6684, 0.8838], ["Ga", 0.6075, 0.8409, 0.8281], ["La", 0.3754, 0.0266, 0.9307], ["O", 0.9976, 0.5059, 0.6076], ["Ga", 0.1478, 0.1897, 0.8393], ["O", 0.6304, 0.0381, 0.6513], ["O", 0.9505, 0.304, 0.7026], ["O", 0.3141, 0.8708, 0.7166], ["O", 0.0638, 0.6278, 0.6947], ["Ga", 0.3943, 0.5498, 0.8725], ["La", 0.0102, 0.6663, 0.7699], ["Ga", 0.3079, 0.6354, 0.7766], ["O", 0.8714, 0.4325, 0.7404], ["O", 0.5436, 0.381, 0.8013], ["O", 0.5269, 0.5098, 0.89], ["N", 0.0538, 0.2522, 0.8144], ["Ga", 0.1276, 0.8329, 0.7068], ["Ga", 0.893, 0.4503, 0.7026], ["N", 0.1788, 0.9806, 0.6793], ["N", 0.1831, 0.3533, 0.6091], ["O", 0.2732, 0.2701, 0.9128], ["O", 0.124, 0.9716, 0.921], ["Ga", 0.0273, 0.3643, 0.6205], ["Ga", 0.8246, 0.8679, 0.7959], ["Ga", 0.0316, 0.8072, 0.9434], ["Ga", 0.0243, 0.9754, 0.8904], ["Ga", 0.8841, 0.868, 0.7323], ["O", 0.264, 0.4299, 0.6935], ["O", 0.7919, 0.1688, 0.7791], ["O", 0.7187, 0.6101, 0.7671], ["Ga", 0.8754, 0.4612, 0.8335], ["O", 0.6116, 0.9963, 0.7323], ["N", 0.6669, 0.8392, 0.6124], ["N", 0.3177, 0.6629, 0.9573], ["O", 0.8173, 0.9389, 0.7628], ["O", 0.4498, 0.9609, 0.6093], ["Ga", 0.4332, 0.8308, 0.8817], ["O", 0.1512, 0.3024, 0.963], ["O", 0.5378, 0.9003, 0.9143], ["O", 0.833, 0.6683, 0.6114], ["N", 0.697, 0.7486, 0.7162], ["O", 0.6169, 0.608, 0.6588], ["N", 0.7841, 0.362, 0.6644], ["Ga", 0.6899, 0.5662, 0.8051], ["Ga", 0.1454, 0.3122, 0.896], ["Ga", 0.4441, 0.3179, 0.8935], ["O", 0.2628, 0.205, 0.81], ["O", 0.319, 0.648, 0.8892], ["O", 0.2928, 0.5007, 0.8019], ["Ga", 0.688, 0.6855, 0.6258], ["O", 0.8668, 0.6926, 0.9602], ["O", 0.8449, 0.1835, 0.9625], ["Ga", 0.6151, 0.322, 0.6835], ["O", 0.0599, 0.532, 0.8237], ["La", 0.3641, 0.5313, 0.6459], ["N", 0.8812, 0.783, 0.8815], ["O", 0.5494, 0.9045, 0.796], ["Ga", 0.7222, 0.218, 0.637], ["O", 0.9999, 0.0138, 0.9611], ["O", 0.9973, 0.0247, 0.609], ["O", 0.1007, 0.7747, 0.8544], ["O", 0.1833, 0.2741, 0.7532], ["O", 0.8239, 0.4979, 0.7996], ["O", 0.6401, 0.2998, 0.6114], ["N", 0.314, 0.1637, 0.6152], ["Ga", 0.2523, 0.9607, 0.8544], ["La", 0.7839, 0.018, 0.927], ["Ga", 0.1611, 0.603, 0.934], ["N", 0.0722, 0.414, 0.9159], ["Ga", 0.4305, 0.2281, 0.8202], ["O", 0.5244, 0.2299, 0.9101], ["Ga", 0.5045, 0.8599, 0.6307], ["O", 0.3565, 0.9522, 0.8834], ["O", 0.4874, 0.4302, 0.7358], ["O", 0.187, 0.8593, 0.9644], ["Ga", 0.6718, 0.9874, 0.7667], ["Ga", 0.0833, 0.3202, 0.6788], ["O", 0.4531, 0.7594, 0.665], ["N", 0.8744, 0.4818, 0.8734], ["La", 0.6387, 0.3512, 0.7576], ["O", 0.1539, 0.546, 0.7524], ["Ga", 0.4972, 0.3265, 0.6256], ["Ga", 0.155, 0.1851, 0.6233], ["La", 0.3098, 0.2568, 0.7156], ["Ga", 0.8289, 0.0114, 0.624], ["La", 0.2956, 0.6521, 0.7121], ["Ga", 0.2194, 0.3139, 0.7886], ["O", 0.3244, 0.1688, 0.9625], ["O", 0.999, 0.1223, 0.9024], ["O", 0.4455, 0.67, 0.7509], ["O", 0.5518, 0.9294, 0.8539], ["Ga", 0.5859, 0.6211, 0.7444], ["La", 0.6063, 0.1601, 0.8676], ["Ga", 0.9105, 0.3716, 0.8948], ["Ga", 0.4579, 0.0325, 0.7329], ["O", 0.9598, 0.8282, 0.8055]]}, "definitions": "The barrier for holes is the channel's valence edge less the insulator's, and that for electrons is the insulator's conduction edge less the channel's. By our own rule, the glass's valence edge passes over one filled level for every 20 anions, which in oxides usually puts it 0.2 to 0.7 eV under the highest, and with nitrogen can put it further. Its conduction edge passes over up to as many empty levels that are spread over fewer than ten atoms.", "run_times": ["r²SCAN and HSE06 on the channel's crystal (4 atoms): 11 s on 16 vCPUs (Intel Xeon).", "melt, quench and vibrations of the glass with PET-MAD, 6 runs (118 atoms): 1,920 to 2,271 s each on 4 vCPUs (AMD EPYC).", "r²SCAN relaxation of the glass in the DFT code, 6 runs (118 atoms): 245 to 579 s each on 16 vCPUs (AMD EPYC, Intel Xeon).", "levels of the glass in the DFT code, once with HSE06 and twice with dielectric-dependent PBE0, 6 runs (118 atoms): 449 to 934 s each on 16 vCPUs (AMD EPYC, Intel Xeon).", "melt and quench of the insulator on the channel with PET-MAD, 10 runs (306 atoms): 1,355 to 2,861 s each on 16 vCPUs (AMD EPYC).", "r²SCAN relaxation of the stack in the DFT code, 10 runs (396 atoms): 473 to 1,225 s each on 16 vCPUs (AMD EPYC, Intel Xeon)."]}